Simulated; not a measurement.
{"formula": "Ba2PdPaS5", "space_group": "Cmc2_1", "property": "relaxed structure and formation energy", "method": {"name": "r²SCAN+rVV10", "program": "dft", "known_error": "On compounds of Pa to Cm in our tests, with or without rVV10, it missed over 50 measured formation enthalpies by 0.07 to 0.08 eV per atom and 147 volumes by 2.2% on average. Its competing phases and elements may have used any of our builds. Put on one zero, their energies agreed within 0.13 meV per atom in nine of ten, but about one magnetic run in fifty ended in another state."}, "notes": ["A learned potential took the relaxation's first steps, and DFT finished it. No distortion of lower symmetry was looked for, except any that an order of spins or orbitals brings, so the crystal may be unstable against one.", "The values with spin–orbit coupling rest on a further run, with no atom moved. All the others leave it out. With Pa to Cm we haven't tested the coupling's effect on the formation energy against measurement, and it can differ much between functionals and between programs.", "The hull is built from a list of measured and predicted phases of these elements, in the same method. Most of those were relaxed by a learned potential and then loosely by DFT, which in a few left the potential's cell as it was.", "In our tests the cohesive energies of 22 transition metals missed by 0.4 eV per atom on average, and a compound carries its elements' errors in proportion.", "In our tests the cohesive energies of Th to Cm missed by up to 1 eV per atom.", "The states at the Fermi level are averaged over about 0.1 eV.", "A label such as Ba1 counts that element's sites, in the structure's order.", "Our list of phases has no other structure of this formula, so none was compared.", "Few compounds of Pa have been made, so a missing competing phase is likelier than usual.", "Protactinium has no stable isotope, so this crystal is radioactive."], "structure": {"cell": {"a": 4.053, "b": 17.578, "c": 12.863}, "sites": [["Ba", "4a", 0, 0.117, 0], ["Ba", "4a", 0, 0.1179, 0.3547], ["Pd", "4a", 0, 0.4438, 0.0953], ["Pa", "4a", 0, 0.1876, 0.6798], ["S", "4a", 0, 0.0381, 0.6895], ["S", "4a", 0, 0.3033, 0.0391], ["S", "4a", 0, 0.3034, 0.3201], ["S", "4a", 0, 0.336, 0.6779], ["S", "4a", 0, 0.5005, 0.9262]], "relaxed_in": "r²SCAN+rVV10", "before_relaxation": {"source": "a calculated one from the Alexandria database", "space_group": "Cmc2_1", "cell": {"a": 4.097, "b": 17.862, "c": 13.027}, "sites": [["Ba", "4a", 0, 0.1161, 0], ["Ba", "4a", 0, 0.1177, 0.355], ["Pd", "4a", 0, 0.4406, 0.0945], ["Pa", "4a", 0, 0.1901, 0.6794], ["S", "4a", 0, 0.0424, 0.687], ["S", "4a", 0, 0.3012, 0.0418], ["S", "4a", 0, 0.3025, 0.3176], ["S", "4a", 0, 0.3369, 0.6783], ["S", "4a", 0, 0.4997, 0.9281]]}}, "values": {"formation_energy_eV_per_atom": -1.846, "energy_above_hull_meV_per_atom": 72, "cohesive_energy_eV_per_atom": 5.31, "band_gap_eV": 0.0, "states_at_fermi_level_per_eV_per_atom": 0.26, "unenhanced_sommerfeld_coefficient_mJ_per_K2_per_mol_of_atoms": 0.61, "density_g_per_cm3": 5.6, "volume_Å3_per_atom": 25.45, "magnetic_order": "none", "formation_energy_with_spin_orbit_eV_per_atom": -1.852, "band_gap_with_spin_orbit_eV": 0.0, "states_at_fermi_level_with_spin_orbit_per_eV_per_atom": 0.26, "dimensions_of_bonding": 3, "is_polar": true, "nearest_neighbours_Å": {"Pd–S": 2.38, "Pa–S": 2.61, "Ba–S": 3.03}, "neighbours": {"Ba1 and Ba2": "8 S at 3.03 to 3.66 Å [more S from 4.23 Å]", "Pd": "4 S (2 at 2.38, 1 at 2.39 and 1 at 2.57 Å) and 2 Pa at 3.26 Å [PdS₄ tetrahedron, angles 98 to 117°]", "Pa": "6 S (1 at 2.61, 1 at 2.63 and 4 at 2.72 Å) and 2 Pd at 3.26 Å [PaS₆ octahedron, angles 83 to 96°]", "S1": "2 Pd at 2.38 Å (117° apart), 1 Pa at 2.63 Å and 2 Ba at 3.47 and 3.66 Å", "S2": "1 Pd at 2.57 Å, 2 Pa at 2.72 Å and 3 Ba (1 at 3.31 and 2 at 3.41 Å)", "S3": "2 Pa at 2.72 Å (96° apart) and 3 Ba (1 at 3.29 and 2 at 3.38 Å)", "S4": "1 Pa at 2.61 Å and 4 Ba (2 at 3.15 and 2 at 3.17 Å)", "S5": "1 Pd at 2.39 Å and 4 Ba (2 at 3.03 and 2 at 3.05 Å)"}, "shortest_distances_of_other_pairs_Å": {"Ba–Pd": 3.86}, "lowest_mixture_of_other_formulas": [{"formula": "Ba5Pa3S12", "space_group": "P-62m", "share_of_atoms": 0.741, "formation_energy_eV_per_atom": -2.245, "structure_is_by_analogy": true}, {"formula": "Pd16S7", "space_group": "I-43m", "share_of_atoms": 0.095, "formation_energy_eV_per_atom": -0.321, "structure_is_from": "the Materials Project"}, {"formula": "PdS", "space_group": "P4_2/m", "share_of_atoms": 0.09, "formation_energy_eV_per_atom": -0.469, "structure_is_from": "the Materials Project"}, {"formula": "BaS", "space_group": "Fm-3m", "share_of_atoms": 0.074, "formation_energy_eV_per_atom": -2.448, "structure_is_from": "the Materials Project"}], "energy_above_that_mixture_meV_per_atom": 72}, "notes_on_the_results": {"notes": ["Through its 8 S, Ba1 shares faces with 3 Ba, edges with 3 Ba, 2 Pd and 3 Pa, and corners with 4 Ba, 1 Pd and 3 Pa. Through its 8 S, Ba2 shares faces with 3 Ba, edges with 3 Ba, 2 Pd and 3 Pa, and corners with 4 Ba, 2 Pd and 3 Pa. Through its 4 S, Pd shares edges with 4 Ba and 2 Pa, and corners with 3 Ba and 2 Pd (Pd–S–Pd 117°). Through its 6 S, Pa shares edges with 6 Ba, 2 Pd and 2 Pa, and corners with 6 Ba.", "The formation energy is relative to bcc Ba, fcc Pd (ferromagnetic in r²SCAN+rVV10, unlike the real metal; the moments lower that metal by about 10 meV per Pd atom), tetragonal Pa and orthorhombic S₈.", "No lower state came from starting with parallel or opposed spins.", "Its electrons could fill whole bands, but these overlap the next by at least 0.82 eV. r²SCAN puts the filled 5f levels of protactinium too high and the empty ones too low, which can close a gap."]}, "run_times": {"relaxation_and_ground_state": ["The learned potential PET-MAD, first guess at the structure, which DFT may not use (18 atoms): 20 s on 4 vCPUs (AMD EPYC).", "r²SCAN+rVV10 single point (18 atoms, 24 k-points, spin-polarised): 74 s on 4 vCPUs (Intel Xeon).", "r²SCAN+rVV10 single point, 10 runs: from 19 s (18 atoms, 80 k-points, light settings) to 87 s (36 atoms, 40 k-points, spin-polarised, light settings) on 16 vCPUs (Intel Xeon), summing to 7.9 min.", "r²SCAN+rVV10 relaxation (18 atoms, 120 k-points, 7 steps): 79 s on 16 vCPUs (Intel Xeon).", "r²SCAN+rVV10 single point with band energies (18 atoms, 120 k-points, bands at 122 k-points): 54 s on 16 vCPUs (Intel Xeon).", "r²SCAN+rVV10 single point with density of states (18 atoms, 81 k-points, 648-point k-mesh for the density of states): 32 s on 16 vCPUs (Intel Xeon).", "r²SCAN+rVV10+SOC single point with density of states (18 atoms, 81 k-points, 648-point k-mesh for the density of states): 2.0 min on 16 vCPUs (Intel Xeon).", "Together these used 3.5 vCPU-hours."]}}